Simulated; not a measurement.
{"formula": "Ca2Cu5Ga4", "space_group": "Fmmm", "property": "optical response and colour of a metal", "method": {"name": "r²SCAN", "program": "dft", "known_error": "In our tests on 21 metals, its reflectance near 633 nm missed the measured one by 4 percentage points in the median, but by 19 to 28 in copper, TiN and AuAl₂, and in an earlier test by 38 in VN."}, "notes": ["The spectrum is that of independent particles, without local fields or spin–orbit coupling. The free electrons' damping isn't calculated, but taken as 0.1 eV. The transitions between bands are smeared by 0.1 eV, and their lifetimes, which would smooth peaks and dips, are left out.", "A reflectance is a flat surface's at normal incidence, and the colour is that of its mirror reflection in daylight. They and ε are means over polarisations. The film is free-standing and has that mean ε, and the sunlight is AM1.5G. The sphere is far smaller than the wavelength, and a value for a range is a mean over photon energy.", "r²SCAN puts the filled d bands of Cu too high, so any transitions from them begin too low, in a true metal by some tenths of an eV.", "The lowest plasmon is taken as the first energy at which ε₁ rises through zero with an ε₂ under 2, or under 5 if that zero is sharp. The strongest peak of energy loss can lie far higher. Over 8 eV ε₁ often grazes zero, so the plasmon can be many eV wide, and another zero could have counted. Its energy hasn't been tested against measurement."], "structure": {"cell": {"a": 5.338, "b": 9.272, "c": 15.175}, "sites": [["Ca", "8i", 0, 0, 0.3573], ["Cu", "4a", 0, 0, 0], ["Cu", "8e", 0.25, 0.25, 0], ["Cu", "8f", 0.25, 0.25, 0.25], ["Ga", "16m", 0, 0.1579, 0.1278]], "relaxed_in": "r²SCAN", "starting_structure": "a calculated one from the Alexandria database"}, "values": {"unscreened_plasma_energy_of_free_electrons_eV": 4.2, "least_unscreened_plasma_energy_over_polarisations_eV": 4.08, "polarisation_of_plasmon_and_onset": "none, as they are those of the mean ε", "lowest_plasmon_eV": 13.25, "interband_onset_eV": null, "reflectance_percent": {"450 nm": 53, "550 nm": 61, "633 nm": 62, "650 nm": 63}, "permittivity_at_633_nm": {"ε1": -8.0, "ε2": 16}, "interband_ε2": {"0.5 eV": 88, "0.75 eV": 67, "1 eV": 43, "1.25 eV": 34, "1.5 eV": 23, "2 eV": 16, "3 eV": 8.8, "5 eV": 6.3}, "plasmonic_quality_−ε1/ε2_at_633_nm": 0.49, "colour_CIELAB": {"L*": 82, "a*": -2, "b*": 8, "C*": 8}, "sunlight_absorbed_by_an_opaque_piece_percent": 35, "daylight_through_a_10_nm_film_percent": 29, "width_of_hyperbolic_range_eV": 0.0, "absorption_of_a_small_sphere_in_water_um2_per_um3": {"400 to 700 nm": 22, "700 to 1350 nm": 4.7}, "mean_interband_ε2_from_800_to_2500_nm": 49}, "ground_state": {"method": "r²SCAN", "program": "dft", "energy_above_hull_meV_per_atom": 45, "magnetic_order": "none"}, "notes_on_the_results": {"notes": ["The free electrons' plasma energy is 4.20 eV (4.1 along a, 4.4 along b and 4.2 along c). With the transitions between bands, the lowest plasmon lies at 13.25 eV, where the mean ε₁ rises through zero and ε₂, with the free electrons' part, is 0.68.", "The mean ε₂ of the transitions between bands is already over 1 at 0.3 eV, the lowest energy that is looked at, so no onset is given. A clear window, in which it stays under 1 just above the plasmon, is looked for only where the plasmon lies under 5 eV.", "At 633 nm, by axis, ε is −2.8 + 19i along a, −7.5 + 13i along b and −14 + 17i along c. Depending on the polarisation, it reflects 56% along a, 61% along b and 70% along c, a contrast of 14 points.", "The absorption of a small sphere of it in water has no strong, clear peak between 0.5 and 5 eV, but rises to 84 μm² per μm³ by 5 eV. The sphere's plasmon needs ε₁ near −3.5 and a small ε₂.", "From 3.16 eV to 3.87 eV, ε₁ is negative for one polarisation and positive for another, and that is the widest of several such stretches. But to count as hyperbolic it has to be larger in size than ε₂ in both, and no such range is 0.05 eV wide. Within that stretch it comes nearest at 3.28 eV, where ε is 0.84 + 10i along a, −0.23 + 7.5i along b and −5.4 + 8.9i along c."]}, "run_times": {"this_property": ["r²SCAN single point with independent-particle optics (11 atoms, 324 k-points, 151 bands, k·p interpolation between the k-points): 1.7 min on 4 vCPUs (AMD EPYC)."]}}